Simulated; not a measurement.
{"formula": "C15H12N2O3", "space_group": "P2_1", "property": "refractive index and optical absorption", "method": {"name": "r²SCAN+rVV10 by independent particles, moved to HSE06's gap, without excitons, local fields, phonons or spin–orbit coupling", "program": "dft", "known_error": "In our tests on three crystals of molecules or rare-gas atoms the refractive index was 6 to 9% too high, partly because their relaxed cells are denser than the measured ones."}, "notes": ["Local fields, which are strong in a molecule or a molecular ion, would lower the index most along its bonds, and can halve the birefringence, though they hardly changed a carbonate's.", "The onsets rest on HSE06's gap, which is too narrow in such crystals, and leave out excitons, which lower a real edge and so take back much of that error, or reverse it. In our two tests, that gap lay 0.3 and 0.4 eV above the measured edge of absorption.", "Coordinates of k are in the reciprocal axes of the conventional cell.", "The remaining notes are on the crystal's structure and ground state.", "In a crystal of molecules, the gap in r²SCAN+rVV10 was typically 35 to 45% narrower than by G₀W₀ in our tests."], "values": {"refractive_index_at_long_wavelengths": 1.71, "electronic_permittivity": 2.92, "refractive_index_at_589_nm": 1.75, "refractive_index_at_589_nm_by_polarisation": {"along b": 1.68, "at 16° from a": 1.71, "at 42° from c": 1.84}, "birefringence_at_long_wavelengths": 0.135, "birefringence_at_589_nm": 0.157, "abbe_number": 27, "onset_of_direct_absorption_at_1_per_μm_eV": 4.51, "onset_above_band_gap_eV": 0.03, "onset_of_direct_absorption_at_10_per_μm_eV": 4.61, "direct_absorption_at_589_nm_per_μm": 0, "efficiency_of_an_ideal_solar_cell_0.5_μm_thick_by_direct_absorption_percent": 0.0}, "structure": {"cell": {"a": 8.292, "b": 9.385, "c": 9.153, "beta": 116.83}, "sites": [["C", "2a", 0.0091, 0, 0.363], ["C", "2a", 0.0513, 0.5602, 0.803], ["C", "2a", 0.1018, 0.7535, 0.2886], ["C", "2a", 0.1507, 0.448, 0.6211], ["C", "2a", 0.1483, 0.882, 0.3931], ["C", "2a", 0.2234, 0.9508, 0.8108], ["C", "2a", 0.2178, 0.3606, 0.2291], ["C", "2a", 0.2509, 0.9432, 0.972], ["C", "2a", 0.283, 0.0637, 0.5898], ["C", "2a", 0.3015, 0.9241, 0.5199], ["C", "2a", 0.3113, 0.0546, 0.764], ["C", "2a", 0.367, 0.0389, 0.0879], ["C", "2a", 0.428, 0.1498, 0.8805], ["C", "2a", 0.4557, 0.1419, 0.0417], ["C", "2a", 0.4731, 0.8441, 0.5912], ["H", "2a", 0.0133, 0.6841, 0.3167], ["H", "2a", 0.0273, 0.7815, 0.159], ["H", "2a", 0.124, 0.446, 0.166], ["H", "2a", 0.1331, 0.8754, 0.721], ["H", "2a", 0.1839, 0.8609, 1.0075], ["H", "2a", 0.1864, 0.3106, 0.3205], ["H", "2a", 0.2226, 0.6937, 0.3092], ["H", "2a", 0.2174, 0.2806, 0.1425], ["H", "2a", 0.3709, 0.1449, 0.5786], ["H", "2a", 0.3902, 0.0333, 0.2141], ["H", "2a", 0.4527, 0.7164, 0.8685], ["H", "2a", 0.4975, 0.2298, 0.8445], ["O", "2a", 0.0961, 0.1065, 0.481], ["O", "2a", 0.3925, 0.4274, 0.3078], ["O", "2a", 0.4898, 0.7197, 0.5645], ["N", "2a", 0.0902, 0.6077, 0.9307], ["N", "2a", 0.2718, 0.41, 0.6016]], "relaxed_in": "r²SCAN+rVV10", "starting_structure": "a measured one from the Crystallography Open Database"}, "ground_state": {"method": "r²SCAN+rVV10", "program": "dft", "energy_above_hull_meV_per_atom": 315, "magnetic_order": "none"}, "notes_on_the_results": {"notes": ["Every transition is moved up by 0.82 eV, which makes the least direct gap 4.49 eV, as in HSE06. That is also its band gap.", "The transition across r²SCAN+rVV10's least direct gap, at the zone-boundary point k = (0, 0, 0.5), is weak: its Kane energy 2|p|²/m is 0.04 eV, as a mean over polarisations. The first transition at that point whose mean Kane energy is 1 eV or more lies 0.70 eV higher.", "Some polarisation reaches 1 per μm at 4.50 eV, and at 4.58 eV all of them do, a spread of 0.08 eV. The first polarisation lies along b and the last at 19° from a, 90° apart.", "Up to 11 eV, the mean ε₂, smoothed by 0.1 eV, has 6 peaks, of which the lowest in energy and the most prominent are 0.82 at 4.7 eV, 2.6 at 5.2 eV, 5.1 at 6.2 eV and 2.8 at 8.3 eV.", "The remaining notes are on the crystal's structure and ground state.", "Its volume ends 7% smaller than in the measured structure from which it began. The calculation leaves out thermal and zero-point expansion."]}, "run_times": {"this_property": ["HSE06 single point with band energies (64 atoms, 8 k-points, bands at 5 k-points): 50 s on 16 vCPUs (Intel Xeon).", "r²SCAN+rVV10 single point with independent-particle optics (64 atoms, 36 k-points, 254 bands, k·p interpolation between the k-points): 70 s on 16 vCPUs (Intel Xeon).", "r²SCAN+rVV10 single point with independent-particle optics (64 atoms, 36 k-points, 1 k-point for the optics, 97 empty bands): 29 s on 16 vCPUs (AMD EPYC).", "Together these used 40 vCPU-minutes."]}}